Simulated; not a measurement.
{"formula": "Pd6PtZn2", "space_group": "P4_2/mnm", "property": "Bader charges", "method": {"name": "r²SCAN, with Bader's analysis of the density", "program": "our DFT code", "known_error": "In our tests on over 100 crystals, our DFT code's and VASP's mean charges of an element differed by 0.01 e in the median, and by about 0.3 e at most, in perchlorates, where our DFT code's match a calculation with all the electrons."}, "notes": ["A Bader charge is not an oxidation state: in a salt it's usually smaller, and in an alloy it also counts how the atoms share the space.", "Our own script averages the atoms' charges, and gives any maximum of the density on a bond between two like atoms of a non-metal or metalloid to those atoms.", "Electrons between the atoms, as in an electride, count as an atom's unless the density has a maximum there.", "The values leave out spin–orbit coupling."], "caution": "The crystal's structure or ground state is in some doubt; see the notes after the results.", "values": {"mean_charges_e": {"Pd": -0.13, "Pt": -0.43, "Zn": 0.61}, "mean_basin_volumes_Å3": {"Pd": 15.4, "Pt": 17.5, "Zn": 10.9}}, "structure": {"cell": {"a": 8.169, "c": 3.943}, "sites": [["Pd", "4f", 0.3352, 0.3352, 0], ["Pd", "8i", 0.0017, 0.6684, 0], ["Pt", "2a", 0, 0, 0], ["Zn", "4g", 0.333, 0.667, 0]], "relaxed_in": "r²SCAN", "starting_structure": "a calculated one from the Alexandria database"}, "ground_state": {"method": "r²SCAN", "program": "our DFT code", "energy_above_hull_meV_per_atom": 18, "magnetic_order": "ferromagnetic", "kind_of_order_is_decided_in_this_method": false}, "notes_on_the_results": {"notes": ["The remaining notes are on the crystal's structure and ground state.", "The magnetic order is undecided, since the lowest states are too close to rank with confidence. DFT often gives a metal weak moments that the real one lacks, so this one's may not be real."]}, "run_times": {"this_property": ["Our DFT code, r²SCAN single point with Bader charges (18 atoms, 350 k-points, spin-polarised): 72 s on 16 vCPUs (Intel Xeon)."]}}